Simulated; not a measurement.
{"formula": "MgZn3O4", "space_group": "Pmn2_1", "property": "point defect", "of": {"defect": "Mg on Zn's site", "site": ["Zn", "4b", 0.2499, 0.3342, 0.5]}, "method": {"name": "r²SCAN supercell at one k-point, searched from several starting structures in PBEsol, corrected for its size, and set against HSE06's band edges", "program": "VASP 6.6.1, with our DFT code for the band edges and the permittivity, and pydefect 0.10.1 for the correction", "known_error": "This sort of defect wasn't checked systematically, but donors' levels deeper than 0.1 eV were 0.4 eV from measured ones on average, and anion vacancies' 0.6 eV; formation energies were 0.5 eV off for Schottky and Frenkel pairs, nearly all in halides, and a like calculation of neutral oxygen vacancies was 0.8 eV off."}, "notes": ["O₂ is taken as no richer than at 1000 K and 1 bar, and all else is at 0 K.", "An electron that might trap itself beside it wasn't sought. Only the nearest neighbours are listed, so longer bonds may be left out. HSE06 often makes so wide a gap too narrow, by a few tenths of an eV or, in the widest, by over 2 eV, so levels may lie further from one edge or both than is given, and one just inside the true gap may be missed. The edges' error also passes into the formation energies of charged states, and of those with a shallow or localised carrier.", "The remaining notes are on the crystal's structure and ground state.", "The gap of an oxide of Zn, Cd, In or tetravalent Sn in r²SCAN is often half the real one."], "caution": "Some of these results are doubtful; see the notes after them.", "values": {"host_band_gap_eV": 3.2, "stable_charges": [0], "transition_levels": [], "formation_energy_with_fermi_level_at_valence_band_top_eV": {"0": 0.12}, "formation_energy_with_fermi_level_in_mid_gap_eV": 0.12, "growth_for_these_energies": {"favours_the_defect": "most", "chemical_potentials_from_elements_at_0_K_eV": {"Mg": -4.85, "Zn": -2.17}, "in_equilibrium_with": ["the phases into which the crystal would decompose, in its place", "solid MgO from the Materials Project"]}}, "structure": {"cell": {"a": 6.486, "b": 5.617, "c": 5.187}, "sites": [["Mg", "2a", 0, 0.1659, 0], ["Zn", "2a", 0, 0.8307, 0.4997], ["Zn", "4b", 0.2499, 0.3342, 0.5], ["O", "2a", 0, 0.1657, 0.6195], ["O", "2a", 0, 0.8339, 0.1175], ["O", "4b", 0.2487, 0.3326, 0.1178]], "relaxed_in": "r²SCAN", "starting_structure": "a calculated one from the Alexandria database"}, "ground_state": {"method": "r²SCAN", "program": "our DFT code", "energy_above_hull_meV_per_atom": 24, "magnetic_order": "none"}, "notes_on_the_results": {"notes": ["Charges from +2 to −2 were calculated, in a supercell of 64 atoms whose images lie 10.0 Å apart. There, at one mean-value k-point, away from Γ, VASP relaxed 16 defect structures with PBEsol, and then, with r²SCAN, the best at each charge that the defect held. A relaxation stops, often at its first step in the second functional, once it is predicted to gain under 4 meV more in the first or 8 meV in the second, and that gain is counted. One that runs out of steps may have up to 50 meV left. The size correction (after Kumagai and Oba) uses a static permittivity of 7.6 to 8.5 by axis. Of two sites it is on the one that is lowest at a charge of 0, by 0.00 eV in PBEsol. Its other charges were started only there, and on another site its levels may differ.", "Aligned by the mean electrostatic potential, HSE06's valence-band top lies 0.92 eV below r²SCAN's, and its conduction-band bottom 0.34 eV above r²SCAN's, whose gap is 1.95 eV with the supercell's settings. Unless it is said below, a deep level stays put while those edges move, so its depth changes by that edge's shift.", "The defect is neutral at every Fermi level, with no level in the gap.", "At a charge of 0, it has 4 O at 1.97 Å, where Zn had 4 O at 1.98 Å.", "These energies put the crystal 24 meV per atom above its competing phases of other formulas, which is within the functional's error, so it is taken as level with them, which narrows the chemical potentials' range or fixes them.", "With the Fermi level at the valence-band top, the formation energy is 2.21 eV at a charge of +2. By these runs that charge is never stable, and in a larger cell the defect may not keep it."]}, "run_times": {"this_property": ["Our DFT code, r²SCAN single point (16 atoms, 48 k-points): 11 s on 4 vCPUs (AMD EPYC).", "Our DFT code, HSE06 single point with band energies (16 atoms, 54 k-points, bands at 1 k-point): 48 s on 16 vCPUs (AMD EPYC).", "Our DFT code, r²SCAN single point with band energies (16 atoms, 108 k-points, bands at 4 k-points): 14 s on 4 vCPUs (AMD EPYC).", "Our DFT code, r²SCAN DFPT Γ-point phonons, permittivity and Born charges with their ground state (16 atoms, 96 k-points, further k-points of its own for the field's response): 77 s on 16 vCPUs (AMD EPYC).", "pydefect, finite-size charge corrections, 15 runs: 2 to 3 s each on 4 vCPUs (AMD EPYC), summing to 31 s.", "Its runs, timed or not, include those on the perfect crystal, and any on an element, but not those behind its hull of competing phases."]}}